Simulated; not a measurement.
{"formula": "K2CuMnCl6", "space_group": "I4/mmm", "property": "effective masses", "method": {"name": "r²SCAN+U without spin–orbit coupling or phonons, as the bare bands' conductivity masses, averaged over each edge's carriers at 300 K", "program": "The DFT code and BoltzTraP2 26.3.1", "known_error": "Our tests don't cover masses that fail their checks, or that are from a gap under 0.1 eV."}, "notes": ["Carrier masses, by BoltzTraP2 on the DFT code's bands in r²SCAN+U without spin–orbit coupling, whose gap is 0.07 eV. They are averaged over the carriers in all of a band edge's valleys at 300 K, with one relaxation time. Below, k is in the reciprocal axes of the conventional cell. The figures in these notes are only a guide, and aren't given as values.", "These masses can depend strongly on the U, and with the same U two codes differed by a quarter in one of our tests. Real carriers in such a crystal may hop as small polarons, which are left out.", "The remaining notes are on the crystal's structure and ground state.", "r²SCAN binds monovalent Cu in halides too weakly against divalent Cu and the metal, by 0.3 to 0.5 eV for each Cu atom in our tests against measurement. So it makes the real CuCl, CuBr and CuI unstable, and halides with less Cu too stable.", "r²SCAN+U can choose the wrong magnetic order, or give one to a crystal that really has none."], "caution": "Some of these results are doubtful; see the notes after them.", "values": {"electron_mass_mₑ": null, "hole_mass_mₑ": null}, "structure": {"cell": {"a": 6.848, "c": 10.297}, "sites": [["K", "4d", 0, 0.5, 0.25], ["Cu", "2a", 0, 0, 0], ["Mn", "2b", 0, 0, 0.5], ["Cl", "4e", 0, 0, 0.2664], ["Cl", "8h", 0.2392, 0.2392, 0]], "relaxed_in": "r²SCAN+U (U = 1.7 eV on Mn)", "starting_structure": "a calculated one from the Alexandria database"}, "ground_state": {"method": "r²SCAN+U", "program": "dft", "energy_above_hull_meV_per_atom": 20, "magnetic_order": "ferrimagnetic"}, "notes_on_the_results": {"notes": ["Electrons, whose edge lies at a point near k = (0.5, 0, 0): 0.50 mₑ in the ab plane and 20.3 along c, with a harmonic mean of 0.73. Their density-of-states mass, that of one band with both spins which would hold as many carriers as all their valleys do, is 2.40 mₑ. At the edge's own wavevector, the next band of its spin lies 4.68 eV higher. Among the states within 0.1 eV of the edge, that vertical distance falls to about 4.05 eV. The other spin's edge lies about 3.14 eV higher.", "Holes, whose edge lies at Γ: 1.65 mₑ in the ab plane and 0.36 along c, with a harmonic mean of 0.76. Their density-of-states mass, that of one band with both spins which would hold as many carriers as all their valleys do, is 0.82 mₑ. At the edge's own wavevector, the next band of its spin lies 1.33 eV lower. Among the states within 0.1 eV of the edge, that vertical distance falls to about 1.23 eV. The other spin's edge lies about 1.08 eV lower.", "With a gap under 0.1 eV the masses are unsure, since a slight error in the levels could close it, or change a light mass greatly.", "The remaining notes are on the crystal's structure and ground state.", "The crystal's relaxation began in space group Fm-3m with 10 atoms in the primitive cell, and didn't keep that symmetry.", "The gap depends on the magnetic order: on the k-points of the final runs in r²SCAN+U, an order with opposed spins at +10.7 meV per Mn has a gap of about 0.6 eV, where the given order has none.", "The crystal has moments on Cu, which has no U, and in our tests on such compounds so narrow a gap in r²SCAN+U was typically a seventh of HSE06's."]}, "run_times": {"this_property": ["r²SCAN+U single point with band energies, 7 runs (10 atoms, 400 k-points, spin-polarised): from 12 s (bands at 1 k-point) to 50 s (bands at 256 k-points) on 16 vCPUs (Intel Xeon), summing to 3.7 min.", "BoltzTraP2, band interpolation and Boltzmann transport (10 atoms, 2 bands, 666 irreducible k-points): 12 s on 4 vCPUs (Intel Xeon).", "Together these used 59 vCPU-minutes."]}}